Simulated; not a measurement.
{"formula": "Ba3U2NpO9", "space_group": "C2/m", "property": "effective masses", "method": {"name": "r²SCAN+U without spin–orbit coupling or phonons, as the bare bands' conductivity masses, averaged over each edge's carriers at 300 K", "program": "The DFT code and BoltzTraP2 26.3.1"}, "notes": ["A carrier's mass is the harmonic mean over directions.", "The distance to the next band is the least at one k-point, among the states within 0.1 eV of the edge.", "The moments are held in their order, which a real crystal may have lost at 300 K. Another order, even of nearly the same energy, can halve or double a heavy mass.", "These masses can depend strongly on the U, and with the same U two codes differed by a quarter in one of our tests. Real carriers in such a crystal may hop as small polarons, which are left out.", "In reality an actinide's 5f bands are much changed by spin–orbit coupling and by correlation, which are left out, so the figures for any edge that is made of them are only a rough guide.", "The remaining notes are on the crystal's structure and ground state.", "A partly filled 5f shell has several states in r²SCAN, and a calculation can end in one that is up to 0.1 eV per atom above the lowest, with another gap and another ranking of the magnetic orders. An order of the 5f electrons can distort a crystal far more here than it really does: in our tests it strained a cubic one by 3.5%.", "The ground state's moments on uranium and neptunium are the spins alone, without the orbital moments that spin–orbit coupling brings. The real moments on uranium and neptunium, and their order, may be quite different, or they may vanish.", "An order of f orbitals can distort a crystal far more here than it really does.", "r²SCAN puts the filled 5f levels of neptunium too high and the empty ones too low, so the real gap may be much wider than r²SCAN's, as it was by 1.5 to 2 eV in our tests of three dioxides.", "r²SCAN+U can choose the wrong magnetic order, or give one to a crystal that really has none."], "caution": "Some of these results are doubtful; see the notes after them.", "structure": {"cell": {"a": 10.789, "b": 6.259, "c": 7.745, "beta": 90.51}, "sites": [["Ba", "2a", 0, 0, 0], ["Ba", "4i", 0.3357, 0, 0.3173], ["U", "4i", 0.3377, 0, 0.8258], ["Np", "2c", 0, 0, 0.5], ["O", "2b", 0, 0.5, 0], ["O", "4e", 0.25, 0.25, 0], ["O", "4i", 0.1956, 0, 0.6135], ["O", "8j", 0.0504, 0.2481, 0.3091]], "relaxed_in": "r²SCAN+U (U = 1 eV on uranium)", "starting_structure": "a calculated one from the Alexandria database"}, "values": {"electron_mass_mₑ": 33, "electron_masses_by_direction_mₑ": {"at 6° from [10−1]": 26, "at 13° from [101]": 38, "along b": 38}, "electron_density_of_states_mass_mₑ": 8.9, "effective_density_of_conduction_states_at_300_K_per_cm3": 6.7e+20, "distance_to_the_next_conduction_band_of_its_spin_eV": 0.05, "hole_mass_mₑ": 4.7, "hole_masses_by_direction_mₑ": {"along b": 2.5, "at 16° from [10−1]": 4.6, "at 3° from [101]": 47}, "hole_density_of_states_mass_mₑ": 4.2, "effective_density_of_valence_states_at_300_K_per_cm3": 2.2e+20, "distance_to_the_next_valence_band_of_its_spin_eV": 0.17}, "ground_state": {"method": "r²SCAN+U", "program": "dft", "energy_above_hull_meV_per_atom": 33, "magnetic_order": "antiferromagnetic"}, "notes_on_the_results": {"notes": ["The gap of these bands, 1.04 eV, is well under HSE06's, 2.16, so their edges may be other states than the real ones, or have other shapes.", "The magnetic cell is twice as large as the crystal's primitive cell. That folds the bands, so the next band can be the same one, brought from another wavevector.", "The remaining notes are on the crystal's structure and ground state.", "The crystal's relaxation began in space group P-3m1 with 15 atoms in the primitive cell, and didn't keep that symmetry."], "on_the_method": {"known_error": "We have no test on magnets or on bands as narrow as its electrons' and holes', whose masses depend strongly on the functional and the U, and whose real carriers often hop as small polarons."}}, "run_times": {"this_property": ["r²SCAN+U single point with band energies, 4 runs (30 atoms, 72 k-points, spin-polarised): from 4.8 min (bands at 35 k-points) to 11 min (bands at 320 k-points) on 16 vCPUs (Intel Xeon), summing to 31 min.", "BoltzTraP2, band interpolation and Boltzmann transport (30 atoms, 18 bands, 194 irreducible k-points): 5 s on 4 vCPUs (AMD EPYC).", "Together these used 8.2 vCPU-hours."]}}